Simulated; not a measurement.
{"formula": "InV3O8", "space_group": "P1", "property": "spontaneous polarisation and its reversal", "method": {"name": "r²SCAN+U (U = 1 eV on V), with a search for a non-polar structure from which the Berry phase could be followed, at 0 K", "program": "The DFT code, with our own scripts for that search", "known_error": "The error of these figures isn't known, since our tests against measurement counted no such run."}, "notes": ["References were sought only in the crystal's primitive cell. An antipolar order that needs a larger cell wasn't tried, and could lie far lower, even below the crystal.", "The remaining notes are on the crystal's structure and ground state.", "r²SCAN+U can choose the wrong magnetic order, or give one to a crystal that really has none.", "A U can give moments to a compound with one d electron that really has none, as it does the metal SrVO₃, and VO₂, whose ions really pair."], "caution": "Some of these results are doubtful; see the notes after them.", "structure": {"cell": {"a": 3.83, "b": 6.372, "c": 6.669, "alpha": 73.95, "beta": 89.73, "gamma": 72.76}, "sites": [["In", "1a", 0, 0, 0], ["V", "1a", 0.6109, 0.7723, 0.4014], ["V", "1a", 0.6499, 0.596, 0.9682], ["V", "1a", 0.9169, 0.167, 0.4214], ["O", "1a", 0.0674, 0.8628, 0.3628], ["O", "1a", 0.1934, 0.6276, 0.997], ["O", "1a", 0.4476, 0.1055, 0.3828], ["O", "1a", 0.565, 0.8722, 0.0656], ["O", "1a", 0.6637, 0.6689, 0.7095], ["O", "1a", 0.7458, 0.5009, 0.3748], ["O", "1a", 0.8506, 0.304, 0.0768], ["O", "1a", 0.9428, 0.1143, 0.6791]], "relaxed_in": "r²SCAN+U (U = 1 eV on V)", "starting_structure": "a calculated one from the Alexandria database"}, "values": {"spontaneous_polarisation_μC_per_cm2": null, "switching_barrier_upper_bound_meV_per_atom": null, "polar_well_depth_upper_bound_meV_per_atom": null, "ideal_switching_field_upper_bound_MV_per_cm": null}, "ground_state": {"method": "r²SCAN+U", "program": "dft", "energy_above_hull_meV_per_atom": 88, "magnetic_order": "ferromagnetic", "kind_of_order_is_decided_in_this_method": false}, "notes_on_the_results": {"notes": ["Those differ slightly, which adds to the error of any difference between the runs, and can by itself fail a check.", "No polarisation or barrier is given. The reference is a non-polar structure halfway to the reversed crystal, but it came out with no gap, or one under 0.15 eV, which in a magnet may be a failing of the calculation. Each atom is taken straight to a nearby place of its kind in the reversed copy, so routes on which a group turns far, and most on which layers slide, aren't tried.", "Relaxed with its symmetry held, the reference has space group P2/m, and came out 97.3 meV per atom above the crystal.", "With its own axes and origin, it has a = 3.655 Å, b = 6.319 Å, c = 6.151 Å and beta = 105.74°, with In at 1a (0, 0, 0), V at 1g (0.5, 0, 0.5), V at 2n (0.3502, 0.5, 0.2062), O at 1c (0, 0, 0.5), O at 1h (0.5, 0.5, 0.5), O at 2n (0.1867, 0.5, 0.8702) and O at 4o (0.3632, 0.2017, 0.2285).", "This reference did relax, but we give no depth for the polar well where a calculation on its route failed or is in doubt.", "With a U this crystal's electrons have several states, which weren't searched again in the reference. That could therefore lie lower, so its energy, the well's depth and the field aren't given as values. Where a reference slides back into the crystal, it is relaxed again from a symmetric filling of the orbitals, which can leave it tens of meV per atom too high.", "The remaining notes are on the crystal's structure and ground state.", "The crystal's relaxation began in space group Cm with 12 atoms in the primitive cell, and didn't keep that symmetry."]}, "run_times": {"this_property": ["r²SCAN+U relaxation, 4 runs (12 atoms, spin-polarised): from 27 s (288 k-points, 2 steps) to 2.5 min (288 k-points, 12 steps) on 16 vCPUs, summing to 5.5 min.", "r²SCAN+U relaxation, stopped by an error (12 atoms, 270 k-points, spin-polarised, 30 steps): 17 min on 16 vCPUs (Intel Xeon).", "r²SCAN+U relaxation (12 atoms, 270 k-points, spin-polarised, 10 steps): 4.8 min on 16 vCPUs (Intel Xeon).", "r²SCAN+U single point (12 atoms, 616 k-points, spin-polarised): 84 s on 16 vCPUs (Intel Xeon).", "Together these used 7.8 vCPU-hours."]}}